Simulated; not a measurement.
{"formula": "Ta2NiSe7", "space_group": "C2/m", "property": "Seebeck coefficient against doping and temperature", "of": {"carriers": "holes"}, "method": {"name": "Boltzmann equation at a constant relaxation time, on r²SCAN's bands with spin–orbit coupling and without rVV10", "program": "The DFT code and BoltzTraP2 26.3.1", "known_error": "In our tests on six undoped semimetals at 300 K, it had the wrong sign in four, and missed the measured coefficients by 9 to 177 μV/K. In later tests with the DFT code on ScAs and WSi₂, whose bands overlap by over 1 eV, it had the right signs, and missed their small coefficients by up to 7 μV/K. Our only test on a doped crystal whose bands overlap by over 0.1 eV in r²SCAN was Cu₃SbSe₄, which is really a semiconductor, and there it missed measured coefficients by up to 340 μV/K. Our checks add no k-points between the lines that a note describes, so a value can occasionally be off by several times what they show, above all where many bands cross near an edge, as in a supercell."}, "notes": ["Each mass is that of one parabolic band with as many holes and the same conductivity or Seebeck coefficient. Those are of the holes alone, and count the undoped crystal's own among them.", "The values without an axis are for grains of all orientations side by side. In so low a symmetry the axes are the conductivity's principal ones, which are found anew at each doping and temperature.", "While one sign of carrier conducts, the coefficient depends on how the relaxation time changes with energy, and not on its length. The second set of values has scattering in proportion to the density of states, which in doped crystals missed measurements by more, nearly always falling short, and sometimes had the wrong sign. Among undoped semimetals it had the measured sign in CoSi, NbP, NbAs, TaAs and ScAs, but on r²SCAN's bands not in Fe₂VAl.", "Doping only moves the Fermi level in the static crystal's bands, which is crude at 10²¹ per cm³. Phonon drag and polarons are left out, and whether the crystal can be so doped or so heated isn't calculated."], "caution": "Some of these results are doubtful; see the notes after them.", "structure": {"cell": {"a": 13.997, "b": 3.495, "c": 18.633, "beta": 108.59}, "sites": [["Ni", "4i", 0.1896, 0, 0.2112], ["Ta", "4i", 0.2723, 0, 0.9106], ["Ta", "4i", 0.3477, 0, 0.6012], ["Se", "4i", 0.0223, 0, 0.4178], ["Se", "4i", 0.0668, 0, 0.2943], ["Se", "4i", 0.1353, 0, 0.9879], ["Se", "4i", 0.2394, 0, 0.7004], ["Se", "4i", 0.3002, 0, 0.4465], ["Se", "4i", 0.3429, 0, 0.1727], ["Se", "4i", 0.4161, 0, 0.8607]], "relaxed_in": "r²SCAN+rVV10", "starting_structure": "a calculated one from the Materials Project"}, "values": {"net_doping_per_cm3": [1e+18, 1e+19, 1e+20, 1e+21], "seebeck_coefficient_microvolt_per_K": {"300 K": [-6, -6, -4, 24], "600 K": [2, 3, 7, 39], "900 K": [6, 6, 11, 47]}, "seebeck_coefficient_with_scattering_by_density_of_states_microvolt_per_K": {"300 K": [-15, -14, -9, 6], "600 K": [-29, -28, -24, 8], "900 K": [-36, -36, -33, -2]}, "seebeck_coefficient_by_axis_microvolt_per_K": {"best conducting": {"300 K": [-20, -20, -16, 24], "600 K": [-20, -19, -12, 39], "900 K": [-20, -19, -13, 40]}, "second": {"300 K": [24, 24, 20, 32], "600 K": [60, 60, 56, 49], "900 K": [85, 85, 83, 66]}, "third": {"300 K": [18, 18, 13, 0], "600 K": [44, 44, 38, 16], "900 K": [63, 63, 59, 39]}}, "conductivity_over_relaxation_time_1e18_per_ohm_m_s": {"300 K": [20, 20, 19, 27], "600 K": [21, 21, 21, 27], "900 K": [23, 23, 23, 28]}, "conductivity_over_relaxation_time_by_axis_1e18_per_ohm_m_s": {"best conducting": {"300 K": [40, 39, 38, 52], "600 K": [44, 44, 43, 52], "900 K": [50, 50, 49, 55]}, "second": {"300 K": [12, 12, 13, 21], "600 K": [12, 12, 12, 21], "900 K": [12, 12, 12, 20]}, "third": {"300 K": [7.3, 7.3, 7.6, 7.9], "600 K": [6.6, 6.6, 6.9, 8.3], "900 K": [6.2, 6.2, 6.5, 8.5]}}, "undoped_seebeck_coefficient_microvolt_per_K": {"300 K": -6, "600 K": 2, "900 K": 6}, "undoped_seebeck_coefficient_with_scattering_by_density_of_states_microvolt_per_K": {"300 K": -15, "600 K": -29, "900 K": -36}, "undoped_seebeck_coefficient_by_axis_microvolt_per_K": {"best conducting": {"300 K": -20, "600 K": -20, "900 K": -20}, "second": {"300 K": 25, "600 K": 60, "900 K": 85}, "third": {"300 K": 18, "600 K": 44, "900 K": 63}}, "undoped_conductivity_over_relaxation_time_1e18_per_ohm_m_s": {"300 K": 20, "600 K": 21, "900 K": 23}, "undoped_conductivity_over_relaxation_time_by_axis_1e18_per_ohm_m_s": {"best conducting": {"300 K": 40, "600 K": 44, "900 K": 50}, "second": {"300 K": 12, "600 K": 12, "900 K": 12}, "third": {"300 K": 7.3, "600 K": 6.6, "900 K": 6.2}}, "undoped_carriers_of_each_sign_per_cm3": {"300 K": 2.4e+20, "600 K": 2.9e+20, "900 K": 3.6e+20}, "fermi_level_below_the_valence_band_top_eV": {"300 K": [0.16, 0.16, 0.18, 0.32], "600 K": [0.15, 0.16, 0.17, 0.31], "900 K": [0.15, 0.15, 0.16, 0.3]}, "conductivity_mass_in_electron_masses": {"300 K": [0.69, 0.69, 0.75, 1.1], "600 K": [0.79, 0.8, 0.83, 1.2], "900 K": [0.94, 0.94, 0.97, 1.3]}, "seebeck_mass_in_electron_masses": {"300 K": [0.7, 0.7, 0.74, 0.96], "600 K": [0.84, 0.85, 0.87, 1.0], "900 K": [0.92, 0.93, 0.94, 1.0]}, "highest_power_factor_over_relaxation_time_1e10_W_per_m_K2_s": {"300 K": 1.8, "600 K": 4.2, "900 K": 6.0}, "doping_at_that_power_factor_per_cm3": {"300 K": 8e+20, "600 K": 1e+21, "900 K": 1e+21}, "seebeck_coefficient_at_that_power_factor_microvolt_per_K": {"300 K": 27, "600 K": 39, "900 K": 47}, "overlap_of_these_bands_eV": 0.29}, "ground_state": {"method": "r²SCAN+rVV10", "program": "dft", "energy_above_hull_meV_per_atom": 10, "magnetic_order": "none"}, "notes_on_the_results": {"notes": ["The undoped crystal's own electrons and holes change the coefficient by 10 μV/K or more up to 10²⁰ per cm³ at 300 K, up to 10²¹ at 600 K and up to 10²¹ at 900 K, and the second set's often at heavier doping and lower temperature too. Those values, of which some even have their sign reversed, hang on the overlap, and on giving electrons and holes the same relaxation time. r²SCAN can close a real gap. HSE06 gives these bands no gap.", "The bands have an overlap of 0.29 eV, against an overlap of 0.33 eV without spin–orbit coupling. A narrow gap or an overlap can change much with the method, and these results with it.", "The sums count the calculated bands' states within 1.2 eV of the band edges, with BoltzTraP2's limit on the Fermi function's argument (fd._FD_XMAX) set to 60. For the second set, our script finds the mean squared velocity at each energy in bins of 0.005 meV, on up to eight randomly shifted k-meshes.", "BoltzTraP2 interpolated the bands from 2,961 k-points that symmetry leaves distinct, and misses further points near the edges by about 1 meV. The crystal's lattice planes lie up to 17.7 Å apart, so each k-point near a band edge was put on a line of 16 across the zone, at right angles to those planes. As a check, the sums were repeated with lines of half as many, and with a Fourier series that is smoother from one line to the next, and on a coarser mesh of the interpolated bands, each time with other random shifts. That changes the given tables of Seebeck coefficients and conductivities by 1% or less, with a coefficient's size taken as at least 86 μV/K and at most 500.", "If the real crystal has a gap, even HSE06 may leave it too narrow or closed, since the structure was relaxed without one, which can move the bonds that set it.", "The undoped values hang on the overlap, and the coefficient above all on the assumption that electrons and holes have the same relaxation time. At 600 and 900 K the two sets disagree even in its sign, so the bands alone don't settle it.", "The highest power factor is sought among the dopings of 10¹⁷ to 10²¹ per cm³ that give the coefficient the carriers' own sign, and leave the Fermi level within 0.5 eV of the overlap. At 600 and 900 K it is still rising at one of those limits. At 300, 600 and 900 K its coefficient is under 100 μV/K in size, so the carriers' own conduction of heat would leave a poor thermoelectric."]}, "run_times": {"this_property": ["r²SCAN single point (20 atoms, 40 k-points): 40 s on 4 vCPUs (Intel Xeon).", "r²SCAN single point (20 atoms, 216 k-points): 32 s on 16 vCPUs (Intel Xeon).", "r²SCAN single point with band energies, 2 runs (20 atoms, 144 k-points): 37 s (bands at 24 k-points) and 71 s (bands at 177 k-points) on 16 vCPUs (Intel Xeon).", "r²SCAN+SOC single point with band energies, 7 runs (20 atoms, 144 k-points): from 2.0 min (bands at 87 k-points) to 5.2 min (bands at 118 k-points) on 16 vCPUs, summing to 24 min.", "r²SCAN+SOC single point with band energies, 19 runs (20 atoms, 144 k-points): from 3.8 min to 10 min (both of those: bands at 124 k-points) on 16 vCPUs (Intel Xeon), summing to 2.2 h.", "BoltzTraP2, band interpolation and Boltzmann transport, 3 runs (20 atoms, 18 bands, 2,961 irreducible k-points): 2.1 to 3.2 min each on 16 vCPUs, summing to 8.1 min.", "BoltzTraP2, band interpolation and Boltzmann transport (20 atoms, 18 bands, 1,493 irreducible k-points): 89 s on 4 vCPUs (AMD EPYC).", "Together these used 45 vCPU-hours."]}}